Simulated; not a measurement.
{"formula": "Mn3Al9Si", "space_group": "P6_3/mmc", "property": "electric field gradients and quadrupole couplings", "method": {"name": "r²SCAN", "program": "dft", "known_error": "In our tests on 74 crystals, none a known magnet or with a U, 83 quadrupole couplings lay typically 10% from the measured ones, but small ones can be far off, and in four salts with nearly degenerate d orbitals Fe's Mössbauer splittings were mostly 1.6 to 3 times too large."}, "notes": ["The gradients are for atoms at rest. Vzz is the tensor's principal value of largest size. A coupling is the size of eQVzz/h, for the isotope's tabulated quadrupole moment Q (Stone, IAEA, INDC(NDS)-0833, 2021). A site's number counts its element's sites in the structure's order.", "The gradients are those of the magnetic state, whose order, uneven filling of the orbitals or slight distortion can give a site a gradient or an asymmetry that the structure's symmetry forbids. Where it makes a site's atoms differ, the largest is given. An NQR line leaves out the hyperfine field of that order, which would split it.", "The remaining notes are on the crystal's structure and ground state.", "r²SCAN can give a metal moments that are too large, or that the real one lacks, and can choose the wrong order."], "caution": "Some of these results are doubtful; see the notes after them.", "structure": {"cell": {"a": 7.467, "c": 7.682}, "sites": [["Mn", "6h", 0.1166, 0.2332, 0.25], ["Al", "6h", 0.4573, 0.9146, 0.25], ["Al", "12k", 0.2025, 0.405, 0.5619], ["Si", "2a", 0, 0, 0]], "relaxed_in": "r²SCAN", "starting_structure": "a calculated one from the Materials Project"}, "values": {"sites": {"Mn": {"Vzz_1e21_V_per_m2": 2.48, "asymmetry": 0.7, "isotope": "55Mn", "quadrupole_coupling_size_MHz": 19.8, "highest_NQR_line_MHz": 5.5}, "Al1": {"Vzz_1e21_V_per_m2": -3.9, "asymmetry": 0.31, "Vzz_axis": "at right angles to c (towards a neighbouring Mn)", "isotope": "27Al", "quadrupole_coupling_size_MHz": 13.8, "highest_NQR_line_MHz": 4.07}, "Al2": {"Vzz_1e21_V_per_m2": -0.98, "asymmetry": 0.2, "Vzz_axis": "at 44° to its shortest bond (to Mn)", "isotope": "27Al", "quadrupole_coupling_size_MHz": 3.49, "highest_NQR_line_MHz": 1.04}, "Si": {"Vzz_1e21_V_per_m2": -5.37, "asymmetry": 0.0}}}, "ground_state": {"method": "r²SCAN", "program": "dft", "energy_above_hull_meV_per_atom": 0, "magnetic_order": "ferromagnetic"}, "notes_on_the_results": {"notes": ["By Löwdin's projections, Al1's p orbital along the axis of Vzz holds 0.85 electrons, and the two across it 0.68 each on average; Al2's p orbital along the axis of Vzz holds 0.78 electrons, and the two across it 0.70 each on average. These counts move charge from anions to cations, so they compare only between sites with like neighbours, and to about 0.03 electron. So small an imbalance says little about the gradient.", "At Mn and Si, a coarser mesh of k-points may change the gradient by up to a quarter, or by 0.04 × 10²¹ V/m² where it is small."]}, "run_times": {"this_property": ["r²SCAN single point with electric field gradients, 2 runs (26 atoms, spin-polarised): 16 s (6×6×6 k-mesh) and 25 s (7×7×7 k-mesh) on 16 vCPUs.", "r²SCAN single point (26 atoms, 392 k-points, spin-polarised): 53 s on 16 vCPUs (Intel Xeon).", "Together these used 25 vCPU-minutes."]}}